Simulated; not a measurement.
{"formula": "Y4ScAl2", "space_group": "R-3m", "property": "Bader charges", "method": {"name": "r²SCAN, with Bader's analysis of the density", "program": "our DFT code", "known_error": "In our tests on over 100 crystals, our DFT code's and VASP's mean charges of an element differed by 0.01 e in the median, and by about 0.3 e at most, in perchlorates, where our DFT code's match a calculation with all the electrons."}, "notes": ["Sites are numbered by element in the order of the structure's list, and are given only where an element's atoms differ by 0.05 e or more.", "A Bader charge is not an oxidation state: in a salt it's usually smaller, and in an alloy it also counts how the atoms share the space.", "Our own script averages the atoms' charges, and gives any maximum of the density on a bond between two like atoms of a non-metal or metalloid to those atoms.", "Electrons between the atoms, as in an electride, count as an atom's unless the density has a maximum there."], "caution": "The crystal's structure or ground state is in some doubt; see the notes after the results.", "structure": {"cell": {"a": 5.182, "c": 24.214}, "sites": [["Y", "6c", 0, 0, 0.1344], ["Y", "6c", 0, 0, 0.396], ["Sc", "3a", 0, 0, 0], ["Al", "6c", 0, 0, 0.2649]], "relaxed_in": "r²SCAN", "starting_structure": "a calculated one from the Alexandria database"}, "values": {"mean_charges_e": {"Y": 1.07, "Sc": 1.0, "Al": -2.64}, "charges_of_unlike_sites_e": {"Y1": 0.97, "Y2": 1.16}, "mean_basin_volumes_Å3": {"Y": 22.0, "Sc": 16.8, "Al": 41.5}}, "ground_state": {"method": "r²SCAN", "program": "our DFT code", "energy_above_hull_meV_per_atom": 85, "magnetic_order": "ferromagnetic"}, "notes_on_the_results": {"notes": ["The remaining notes are on the crystal's structure and ground state.", "DFT often gives a metal weak moments that the real one lacks, so this one's may not be real."]}, "run_times": {"this_property": ["Our DFT code, r²SCAN single point with Bader charges (7 atoms, 512 k-points, spin-polarised): 71 s on 4 vCPUs (Intel Xeon)."]}}